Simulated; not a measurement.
{"property": "hyperfine couplings of a paramagnetic defect, as ESR and ENDOR would see them", "host": "zinc-blende GaP", "formula": "GaP", "defect": "Mg on a site of Ga next to a vacancy of P", "symbol": "Mg_Ga–v_P", "charge": 1, "spin_S": "1/2", "method": "Every coupling is calculated by DFT, and not measured, in the plane-wave PAW program VASP 6.6.1 (a patched build), with the tensors as in Szász, Hornos, Marsman and Gali (Phys. Rev. B 88, 075202). Each is under its method's name: the screened hybrid HSE06; DD-PBE0, an unscreened hybrid with a share of 1/ε∞ = 0.107 of exact exchange (with ε∞ from r²SCAN in our DFT code); the meta-GGA r²SCAN; or the GGA PBEsol. With less exact exchange a trapped carrier tends to spread further. The cell has 216 sites, on r²SCAN's lattice from our DFT code, with one mean-value k-point, a cutoff of 405 eV and the PAW files Ga_GW, Mg_pv and P_GW. The starting structure and the spin came from an earlier search over sites, shapes and spins, in r²SCAN and HSE06 in our DFT code. HSE06 relaxed it at that spin, aiming at forces under 0.05 eV/Å. Each method was then made self-consistent at that one structure and spin, from HSE06's orbitals. To show the one k-point's error, which is probably smaller in the hybrids, PBEsol was also run on a 2×2×2 Monkhorst–Pack mesh. It leaves out the frozen core's polarisation at Ga, Mg and P. No quadrupole coupling is given for Ga, as the field gradient there depends too much on the PAW file or on spin–orbit coupling. The calculation is scalar-relativistic, with no spin–orbit coupling, and so has no g shift and no orbital term. It has no vibrations either. Nuclear spins, moments and abundances are from EasySpin's table, after Stone (IAEA INDC(NDS)-0658 and 0650).", "lab_check": "For nuclei other than transition-metal guests' own, the method passed its check against 73 measured couplings of 45 centres: HSE06's median error in a coupling's size was 7%, with 65 within 30%. DD-PBE0's was 7%, r²SCAN's 10% and PBEsol's 19%. HSE06's median error in 16 measured quadrupole couplings' sizes was 8%, and 58 of 71 centres had the point group of their source's model. Signs weren't checked, and many of the measured values were read from abstracts or from others' tables. Another 8 measured centres have no finished calculation.", "known_error": "In tests in HSE06 on a few centres, the largest coupling of the atom with the most spin changed by up to 7% in a cell twice as large (5 centres, in SiC, AlN, Si₃N₄ and HfO₂), by up to 3% with a higher cutoff and finer grids (9 centres), and by under 1% when relaxed further (10). In the first two of those tests, weaker couplings changed by up to 11% and 6%. All of those were at the Γ point. For five more centres in smaller cells of InGaZnO₄, In₂O₃ and ZnO, three of them at a mean-value point, the higher cutoff and finer grids changed none by over 4%. In narrower gaps the spin reaches further, and the errors are larger: for Se⁺ in Si, in PBEsol, 512 sites on a mesh changed the nearest Si's coupling by about 20%, and a weaker one by over a factor of two. Each PAW file was tested on a few small radicals or free ions, against all-electron X2C in PySCF in the same functional, with the coupling's operator by our own code. Each isotope below has VASP's error in a for the worst test with s-like spin, and for the worst with pure p or d spin, whose a comes from polarisation alone, where there was such a test. Those errors are percentages of the all-electron HSE06 value, and a positive one lies on the side away from zero. With p or d spin, much of r²SCAN's and PBEsol's difference from HSE06 in a is this error in the core's treatment, so b and the atoms' spins compare the functionals more fairly. The field gradients weren't tested in that way. Quadrupole couplings of B, Zn, Ga, Ge and In may be somewhat off. Searching 61 defects again, with three times the random moves, found a lower state at 7 of their 183 stable charges (4%).", "definitions": "Couplings are for H = S·A·I, with the state's whole spin S, and include the sign of the isotope's magnetic moment. The isotropic part a is the contact term. The axial part b is half of the dipolar principal value of largest size, so an axial tensor has a + 2b along its axis and a − b across it. At g = 2, 28.0 MHz splits a line by 1 mT. Vzz is the electric field gradient's principal value of largest size, and η is |Vxx − Vyy|/|Vzz|. In the methods other than HSE06, b and Vzz are from the principal values whose axes lie nearest to HSE06's. An atom's spin is the net spin, in electrons, of all the space that is nearer to it than to any other atom, so a vacancy's is shared among its neighbours. The parts by angular momentum are those within its PAW sphere, which misses much of a diffuse orbital and can take in some of a neighbour's. Places are in Å from the defect's middle. They and the axes are in the Cartesian frame of the primitive cell below. A small v is a vacancy.", "notes": ["In the search this charge was never the lowest, at any Fermi level in the gap, so it would be seen only out of equilibrium, as after light or irradiation."], "structure_in_HSE06": {"in_words": "One Mg lies on a 4-fold site of Ga, with 3 P at 2.46 Å. A 4-fold site of P is empty, 2.21 Å from the Mg.", "atoms_as_element_x_y_z_spin": ["Mg 0.64 -0.64 0.64 0.15", "P 2.10 -2.10 -0.70 0.01", "P 2.10 0.70 2.10 0.01", "P -0.70 -2.10 2.10 0.01", "Ga 0.89 2.15 -2.15 0.18", "Ga -2.15 2.15 0.89 0.18", "Ga -2.15 -0.89 -2.15 0.18"]}, "spin_on_all_atoms_by_element": {"HSE06": {"Ga": 0.63, "Mg": 0.15, "P": 0.22}, "DD-PBE0": {"Ga": 0.62, "Mg": 0.14, "P": 0.24}, "r²SCAN": {"Ga": 0.62, "Mg": 0.13, "P": 0.25}, "PBEsol": {"Ga": 0.61, "Mg": 0.13, "P": 0.26}, "PBEsol on the mesh": {"Ga": 0.59, "Mg": 0.14, "P": 0.27}}, "isotopes": {"²⁵Mg": {"I": "5/2", "γ/2π_MHz/T": -2.608, "Q_barn": 0.199, "natural_abundance_percent": 10.0, "tests_on_radicals": {"with s-like spin": {"all_electron_a_in_HSE06_MHz": -177, "VASP's_error_percent": {"HSE06": 0, "r²SCAN": -6, "PBEsol": 0}}, "VASP's_error_in_b_in_HSE06_percent": 1}}, "⁶⁹Ga": {"I": "3/2", "γ/2π_MHz/T": 10.248, "Q_barn": 0.171, "natural_abundance_percent": 60.108, "tests_on_radicals": {"with s-like spin": {"all_electron_a_in_HSE06_MHz": 1783, "VASP's_error_percent": {"HSE06": 1, "r²SCAN": -4, "PBEsol": 1}}, "with pure p spin": {"all_electron_a_in_HSE06_MHz": -310, "VASP's_error_percent": {"HSE06": 6, "r²SCAN": 39, "PBEsol": 2}}, "VASP's_error_in_b_in_HSE06_percent": 3}}, "³¹P": {"I": "1/2", "γ/2π_MHz/T": 17.251, "natural_abundance_percent": 100.0, "tests_on_radicals": {"with s-like spin": {"all_electron_a_in_HSE06_MHz": 1159, "VASP's_error_percent": {"HSE06": 2, "r²SCAN": -4, "PBEsol": 3}}, "with pure p spin": {"all_electron_a_in_HSE06_MHz": 131, "VASP's_error_percent": {"HSE06": 14, "r²SCAN": -21, "PBEsol": 31}}, "VASP's_error_in_b_in_HSE06_percent": -1}}}, "about_the_shells": "No symmetry was imposed on the runs. The approximate point group has those of the crystal's operations that keep the nearby atoms within 0.07 Å (0.2 Å in a flexible network, if its bonds match), and the main spins and their couplings within 15%, in HSE06 or on a mesh if one was run. Spins and tensors are averaged over it, since the supercell and its k-point often have less symmetry than the defect. Where they split like nuclei by more than that, the group found is too low. A shell is the nuclei of one element that lie about as far from the defect's middle and whose principal values match within about 5% of the largest, by symmetry or by chance. Its values are their mean, and its place, neighbours and axis are those of one of them. Only the defect's own atoms, those with the most spin and the most strongly coupled are given, and none that lies nearly as close to the defect's image in the next cell. The values are for one frozen structure, whose spin can be gathered on fewer atoms than ESR finds. A real centre that hops or tunnels between like distortions shows their average, and one on another of the host's sites may differ.", "approximate_point_group": "C3v", "shells": [{"nucleus": "²⁵Mg", "count": 1, "role": "the defect's own", "place_Å": "0.64 -0.64 0.64", "from_the_nearest_atom_with_the_most_spin_Å": 3.95, "neighbours": "3 P at 2.46 Å", "spin_on_each_atom": {"HSE06": 0.146, "DD-PBE0": 0.14, "r²SCAN": 0.131, "PBEsol": 0.131, "PBEsol on the mesh": 0.136}, "spin_in_its_sphere_in_HSE06": {"s": 0.002, "p": 0.008}, "isotropic_a_MHz": {"HSE06": -5.07, "DD-PBE0": -4.71, "r²SCAN": -4.08, "PBEsol": -5.12, "PBEsol on the mesh": -6.53}, "axial_b_MHz": {"HSE06": -1.39, "DD-PBE0": -1.38, "r²SCAN": -1.38, "PBEsol": -1.28, "PBEsol on the mesh": -1.33}, "principal_values_in_HSE06_MHz": [-7.86, -3.67, -3.67], "axis_of_b_in_HSE06": "0.58 -0.58 0.58", "quadrupole_coupling_eQVzz/h_MHz": {"HSE06": 18.0, "DD-PBE0": 17.8, "r²SCAN": 17.9, "PBEsol": 17.1, "PBEsol on the mesh": 16.9}, "η_in_HSE06": 0.0}, {"nucleus": "⁶⁹Ga", "count": 3, "role": "the one with the most spin in HSE06", "place_Å": "-2.15 -0.89 -2.15", "neighbours": "3 P at 2.32 Å", "spin_on_each_atom": {"HSE06": 0.181, "DD-PBE0": 0.173, "r²SCAN": 0.176, "PBEsol": 0.167, "PBEsol on the mesh": 0.162}, "spin_in_its_sphere_in_HSE06": {"s": 0.005, "p": 0.074, "d": 0.003}, "isotropic_a_MHz": {"HSE06": 54.6, "DD-PBE0": 49.0, "r²SCAN": 55.6, "PBEsol": 44.7, "PBEsol on the mesh": 38.8}, "axial_b_MHz": {"HSE06": 30.1, "DD-PBE0": 30.3, "r²SCAN": 31.6, "PBEsol": 30.1, "PBEsol on the mesh": 29.1}, "principal_values_in_HSE06_MHz": [115, 24.5, 24.4], "axis_of_b_in_HSE06": "0.59 0.56 0.59"}, {"nucleus": "⁶⁹Ga", "count": 6, "place_Å": "3.46 4.74 -2.01", "from_the_nearest_atom_with_the_most_spin_Å": 3.66, "neighbours": "4 P at 2.36 to 2.39 Å", "spin_on_each_atom": {"HSE06": 0.007, "DD-PBE0": 0.007, "r²SCAN": 0.007, "PBEsol": 0.007, "PBEsol on the mesh": 0.007}, "spin_in_its_sphere_in_HSE06": {"s": 0.002, "p": 0.004, "d": 0.001}, "isotropic_a_MHz": {"PBEsol": 27.0, "PBEsol on the mesh": 19.7}, "axial_b_MHz": {"HSE06": 1.83, "DD-PBE0": 1.85, "r²SCAN": 2.02, "PBEsol": 1.77, "PBEsol on the mesh": 1.81}, "principal_values_in_HSE06_MHz": [30.0, 24.7, 24.2], "axis_of_b_in_HSE06": "-0.44 -0.48 0.76"}, {"nucleus": "⁶⁹Ga", "count": 3, "place_Å": "-4.74 4.74 0.74", "from_the_nearest_atom_with_the_most_spin_Å": 3.67, "neighbours": "4 P at 2.36 to 2.39 Å", "spin_on_each_atom": {"HSE06": 0.005, "DD-PBE0": 0.006, "r²SCAN": 0.006, "PBEsol": 0.006, "PBEsol on the mesh": 0.006}, "spin_in_its_sphere_in_HSE06": {"s": 0.001, "p": 0.003, "d": 0.002}, "isotropic_a_MHz": {"HSE06": 13.0, "DD-PBE0": 12.0, "r²SCAN": 11.8, "PBEsol": 11.5}, "axial_b_MHz": {"HSE06": 1.57, "DD-PBE0": 1.59, "r²SCAN": 1.75, "PBEsol": 1.56, "PBEsol on the mesh": 1.44}, "principal_values_in_HSE06_MHz": [16.1, 11.6, 11.2], "axis_of_b_in_HSE06": "-0.55 0.55 0.64"}, {"nucleus": "³¹P", "count": 6, "place_Å": "4.82 6.09 -0.63", "from_the_nearest_atom_with_the_most_spin_Å": 5.77, "neighbours": "4 Ga at 2.36 Å", "spin_on_each_atom": {"HSE06": 0.004, "DD-PBE0": 0.004, "r²SCAN": 0.005, "PBEsol": 0.005, "PBEsol on the mesh": 0.007}, "spin_in_its_sphere_in_HSE06": {"s": 0.001, "p": 0.002}, "isotropic_a_MHz": {"PBEsol": 15.0, "PBEsol on the mesh": 11.3}, "axial_b_MHz": {"HSE06": 1.23, "DD-PBE0": 1.34, "r²SCAN": 1.43, "PBEsol": 1.4, "PBEsol on the mesh": 2.21}, "principal_values_in_HSE06_MHz": [15.8, 12.4, 11.9], "axis_of_b_in_HSE06": "0.61 0.53 0.60"}, {"nucleus": "³¹P", "count": 3, "place_Å": "-6.09 0.64 -6.09", "from_the_nearest_atom_with_the_most_spin_Å": 5.78, "neighbours": "4 Ga at 2.36 to 2.37 Å", "spin_on_each_atom": {"HSE06": 0.007, "DD-PBE0": 0.007, "r²SCAN": 0.008, "PBEsol": 0.008, "PBEsol on the mesh": 0.007}, "spin_in_its_sphere_in_HSE06": {"p": 0.004}, "isotropic_a_MHz": {"HSE06": 8.85, "DD-PBE0": 8.4, "r²SCAN": 10.8, "PBEsol": 8.98, "PBEsol on the mesh": 10.8}, "axial_b_MHz": {"HSE06": 2.62, "DD-PBE0": 2.94, "r²SCAN": 3.09, "PBEsol": 3.37, "PBEsol on the mesh": 2.52}, "principal_values_in_HSE06_MHz": [14.1, 6.3, 6.14], "axis_of_b_in_HSE06": "0.66 -0.35 0.66"}, {"nucleus": "³¹P", "count": 3, "place_Å": "-3.37 0.66 -3.37", "from_the_nearest_atom_with_the_most_spin_Å": 2.32, "neighbours": "4 Ga at 2.32 to 2.39 Å", "spin_on_each_atom": {"HSE06": 0.017, "DD-PBE0": 0.018, "r²SCAN": 0.018, "PBEsol": 0.018, "PBEsol on the mesh": 0.017}, "spin_in_its_sphere_in_HSE06": {"p": 0.007, "d": 0.001}, "isotropic_a_MHz": {"HSE06": 2.34, "DD-PBE0": 1.14, "r²SCAN": 7.39, "PBEsol": 1.37, "PBEsol on the mesh": 0.81}, "axial_b_MHz": {"HSE06": 5.87, "DD-PBE0": 6.2, "r²SCAN": 6.77, "PBEsol": 6.19, "PBEsol on the mesh": 5.49}, "principal_values_in_HSE06_MHz": [14.1, -4.33, -2.73], "axis_of_b_in_HSE06": "0.69 -0.24 0.69"}, {"nucleus": "³¹P", "count": 3, "place_Å": "-0.70 -2.10 2.10", "from_the_nearest_atom_with_the_most_spin_Å": 4.65, "neighbours": "3 Ga at 2.32 to 2.35 Å and 1 Mg at 2.46 Å", "spin_on_each_atom": {"HSE06": 0.011, "DD-PBE0": 0.012, "r²SCAN": 0.012, "PBEsol": 0.012, "PBEsol on the mesh": 0.011}, "spin_in_its_sphere_in_HSE06": {"p": 0.006}, "isotropic_a_MHz": {"HSE06": 4.44, "DD-PBE0": 3.14, "r²SCAN": 8.21, "PBEsol": 1.55, "PBEsol on the mesh": 1.13}, "axial_b_MHz": {"HSE06": 4.11, "DD-PBE0": 4.36, "r²SCAN": 4.71, "PBEsol": 4.3, "PBEsol on the mesh": 3.48}, "principal_values_in_HSE06_MHz": [12.7, 0.48, 0.18], "axis_of_b_in_HSE06": "-0.36 -0.66 0.66"}], "agreement_between_methods": {"about": "Each is against HSE06. The overlap is 1 − Σ|s − s′|/Σ(|s| + |s′|) over all atoms, and is 1 where their spins are the same. The counts and the mean are over the shells above that have a principal value of 5 MHz or more in HSE06, and the mean is of the changes' sizes, in the principal value whose axis lies nearest to that of HSE06's largest.", "DD-PBE0": {"overlap_of_the_atoms'_spins": 0.97, "shells_with_the_same_sign_of_a": "8 of 8", "same_strongest_shell": true, "mean_change_in_the_largest_principal_value_percent": 4}, "r²SCAN": {"overlap_of_the_atoms'_spins": 0.97, "shells_with_the_same_sign_of_a": "8 of 8", "same_strongest_shell": true, "mean_change_in_the_largest_principal_value_percent": 17}, "PBEsol": {"overlap_of_the_atoms'_spins": 0.94, "shells_with_the_same_sign_of_a": "8 of 8", "same_strongest_shell": true, "mean_change_in_the_largest_principal_value_percent": 8}}, "host_crystal": {"space_group": "F-43m", "primitive_cell_Å": ["2.7260 -2.7260 0.0000", "-2.7260 0.0000 -2.7260", "2.7260 2.7260 0.0000"], "supercell_matrix": [[-3, -6, -3], [-3, 0, 3], [-3, 0, -3]], "nearest_image_Å": 16.4}, "run_times": ["a rough start in PBEsol or PBEsol+U, an HSE06 relaxation, and the couplings in HSE06 and then in the three other methods, and in PBEsol on a mesh, in VASP (215 atoms): 6,879 s on 32 vCPUs (Intel Xeon)."]}